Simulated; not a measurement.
{"film": "amorphous In–Ga oxide (In:Ga = 2:1)", "defect": "an oxygen vacancy", "method": "Plane-wave PAW DFT in VASP 6.6.1, with the potentials In_d, Ga_d_GW, Zn, O and H, at 450 eV, in a periodic amorphous cell of about 72 metal atoms, made self-consistent at the one k-point (¼, ¼, ¼). Each run begins with a rough one in PBEsol, which in a charged cell gives a BRMIX warning, as it starts from neutral atoms. Every run is a single point at a structure that r²SCAN relaxed in our DFT code, in a cell that a learned potential had quenched. A defect's structure is a minimum from a search about one site. It needn't be the lowest there, nor its charge the stable one. The cell has one defect for about 100 O, and a uniform background cancels any charge. Its O are matched to the perfect film's by the least movement, which also names any vacant site, and a distance from the defect is from the nearest of that site and its H. r²SCAN and LAK are meta-GGAs, and HSE06 is a screened hybrid. A quadrupole coupling, as NMR sees it, is C_Q = eQV_zz/h, where V_zz is the largest principal value in size of the electric field gradient at the nucleus, with the atoms at rest and no spin. η is that tensor's asymmetry, from 0 to 1, and near 1 the sign of C_Q means little. Q is 2.85783 for ²H, −25.58 for ¹⁷O, 772 for ¹¹⁵In, 107 for ⁷¹Ga and 122 for ⁶⁷Zn, in mb (Pyykkö, Mol. Phys. 116, 1328, 2018), the last good to 8%. The cores are frozen, so their polarisation is left out. The atoms described are any H, any hydroxyl's O, the nearest metal to any H on metal and, where electrons are trapped, the nearby metal or pair of metals whose spheres gain most s electrons in r²SCAN. Beside an H, those must also match the metals that hold the electrons in our DFT code. If that leaves no O or no metal, the most changed one is added, which is that within 4 Å whose 1s level the defect moves most, up or down. In, Ga and Zn count as bonded to O within 2.65, 2.35 and 2.5 Å, and to H within 2.45, 2.2 and 2.25, and H to O within 1.3.", "film's_making": "The film is modelled by 8 cubic, periodic and stoichiometric cells of 180 atoms, with no surface and no hydrogen of their own. A learned potential cooled each from a melt, at 10 K/ps from 1,900 to 700 K, at no pressure. r²SCAN relaxed the cells to zero pressure, though a cube keeps a shear stress of about 1 GPa, and aged them: it put a vacancy (neutral, and +2) or a proton at each O, or a hydride beside each metal atom, relaxed, undid that and relaxed again, and kept any form that was over 0.04 eV lower with no O–O or metal–metal bond. A wider search can still find lower ones. A sputtered or ALD film isn't made so, and its structure may differ.", "known_errors": "Against PySCF's r²SCAN with all electrons in 11 small molecules, the gradients at In, Ga and Zn were on average 10 to 12% too small with the usual potentials, and 2 to 4% with semicore ones, which free the next s and p shells. With either they were about 4% too small at O, and 3% too large at H. In four cells of amorphous InGaZnO₄, semicore potentials raised In's by 10%, Ga's by 9% and Zn's by 4%. No value here is corrected for that. In five defects' cells with the usual potentials, a cutoff of 600 eV or four k-points moved an element's in r²SCAN by under 1% on average. No larger cell was tried, and no second code has repeated a film.", "lab_check": "Against seven measured couplings of Zn, Ga and O in crystalline oxides and hydroxides, r²SCAN's median miss was 20%, which misses our bar of 15%, LAK's 20% and HSE06's 18%. r²SCAN's were 20 to 26% too small at three Ga, 43% at the one Zn, and up to 17% too large at three O. With semicore potentials, which we tried afterwards, its median miss was 18%. We found none at In or H, or in a film.", "series": "Quadrupole couplings: oxygen vacancies in amorphous In–Ga oxide (In:Ga = 2:1)", "cell": {"name": "cell 8, site 146", "atoms_with_no_defect": "In48 Ga24 O108", "side_Å": 13.11, "film's_density_g/cm³": 6.44}, "charge": "+2", "metals_about_the_vacant_site_in_the_perfect_film": "In2Ga", "atoms_within_4_Å_of_the_defect_or_described_below,_by_their_numbers_in_this_cell,_xyz_in_Å": "the vacant site: 0.00 0.00 0.00; O 104: 0.69 1.48 0.50; O 111: -1.88 0.28 0.41; In 30: -1.04 1.20 -1.27; In 47: -0.34 0.36 2.01; O 171: 0.99 -1.28 1.48; Ga 57: 0.24 -2.41 0.24; O 160: -1.47 -2.34 -0.43; O 120: 0.39 0.67 -2.78; In 32: 2.69 0.77 0.74; O 153: 1.50 -2.47 -1.08; O 118: -1.51 2.81 0.13; O 173: 2.88 0.66 -1.32; O 159: -1.69 -1.27 2.67; Ga 69: 0.16 3.33 0.87; In 9: -3.04 -1.40 0.96; In 11: 2.47 -1.11 -2.32; O 148: -2.89 0.25 -2.25; O 72: -1.90 1.43 2.96; In 37: -3.18 1.95 1.18; O 81: 3.73 -1.05 0.92", "about_this_form": ["The film doesn't go back once this defect is undone, so its changes include a lasting rearrangement."], "nuclei": [{"nucleus": "¹⁷O of atom 171", "is": "the most changed O within 4 Å", "neighbours_(and_how_many_O_each_metal_has)": "Ga at 1.84 Å (4 O), In at 2.18 Å (6 O), In at 2.20 Å (5 O)", "from_the_defect_Å": 2.19, "in_the_perfect_film": "Ga at 1.86 Å (4 O), In at 2.11 Å (5 O), In at 2.29 Å (6 O), In at 2.39 Å (7 O)", "moved_from_there_Å": 0.54, "in_the_perfect_film_in_r²SCAN": {"C_Q_MHz": 3.72, "η": 0.48}, "C_Q_MHz": {"r²SCAN": 5.19, "LAK": 4.92, "HSE06": 5.37}, "η": {"r²SCAN": 0.15, "LAK": 0.19, "HSE06": 0.12}}, {"nucleus": "¹¹⁵In of atom 30", "is": "the most changed metal within 4 Å", "neighbours": "O at 2.09, 2.14, 2.14, 2.19, 2.30 and 2.49 Å; nearest metal Ga at 3.25 Å", "from_the_defect_Å": 2.03, "in_the_perfect_film": "O at 2.03, 2.12, 2.18, 2.19, 2.22 and 2.28 Å; nearest metal Ga at 3.18 Å", "moved_from_there_Å": 0.12, "in_the_perfect_film_in_r²SCAN": {"C_Q_MHz": -241, "η": 0.62}, "C_Q_MHz": {"r²SCAN": -237, "LAK": -235, "HSE06": -249}, "η": {"r²SCAN": 0.73, "LAK": 0.73, "HSE06": 0.71}}], "other_atoms_within_4_Å": {"columns": "the atom (and its neighbours), its distance from the defect in Å, C_Q in MHz in the perfect film in r²SCAN, the same here in r²SCAN, LAK and HSE06, and η here in r²SCAN", "rows": ["O 104 (In3Ga) 1.71 2.76 -1.46 -1.40 1.59 0.99", "O 111 (In4) 1.94 -0.82 -2.33 -2.18 -2.42 0.75", "In 47 (6 O) 2.07 170 175 173 184 0.76", "Ga 57 (4 O) 2.44 16.1 17.5 17.4 18.1 0.76", "O 160 (In3Ga) 2.80 -2.61 -3.03 -2.84 -3.14 0.80", "O 120 (In2Ga, was In3Ga) 2.89 1.86 4.27 4.04 4.48 0.58", "In 32 (5 O) 2.89 378 390 387 406 0.49", "O 153 (In2Ga) 3.08 5.78 5.92 5.50 6.19 0.45", "O 118 (In3Ga) 3.19 -2.61 -3.23 -3.18 -3.26 0.71", "O 173 (In2Ga) 3.24 5.34 5.20 4.83 5.43 0.43", "O 159 (In4) 3.41 -3.70 -3.26 -3.05 -3.40 0.75", "Ga 69 (5 O) 3.45 -8.8 -9.6 -9.7 -10.0 0.63", "In 9 (6 O) 3.48 215 -164 -162 -173 0.81", "In 11 (5 O, was 6 O) 3.56 310 277 275 289 0.47", "O 148 (In4, was In3Ga) 3.67 3.30 -3.11 -3.00 -3.23 0.71", "O 72 (In4) 3.80 1.00 1.26 1.17 1.32 0.80", "In 37 (6 O, was 7 O) 3.91 -248 88 88 93 0.70", "O 81 (In2Ga) 3.98 6.15 6.08 5.65 6.34 0.32"]}, "run_times": ["r²SCAN ground state, with core levels and field gradients, in VASP, 2 runs (179 to 180 atoms): 670 to 1,328 s each on 16 vCPUs (Intel Xeon).", "LAK ground state, with core levels and field gradients, in VASP (179 atoms): 1,141 s on 16 vCPUs (AMD EPYC).", "HSE06 ground state, with core levels and field gradients, in VASP (179 atoms): 2,925 s on 16 vCPUs (AMD EPYC)."]}